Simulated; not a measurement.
{"formula": "Fr2AgCoF6", "space_group": "Immm", "property": "magnetic ground state among collinear orders", "method": {"name": "r²SCAN+U (U = 2.3 eV on Co)", "program": "dft", "known_error": "On oxides and halides with a U in our tests, it told rightly whether a magnet has a net moment or is an antiferromagnet in 158 of 184, missed measured ordered moments by 0.3 μB on average, and gave an order to 10 of 11 that really have none."}, "notes": ["The moments are spins alone, and a site's is that within a sphere whose radius is about 0.4 of its atom's shortest bond.", "A label such as F2 counts that element's sites, in the structure's order.", "The values with spin–orbit coupling rest on a further run, with no atom moved and the spins started along c. All the others leave it out.", "Nearly all the compounds of Fr from which the hull is built are copies of like elements' compounds, so a missing competing phase is likelier than usual.", "In our tests on five chlorides and bromides, the gap in r²SCAN with a U was up to 1.5 eV too narrow. We have tested no fluoride, whose gap may be several eV too narrow.", "With a U, an order of the d orbitals can distort a crystal far more than it really does."], "caution": "Some of these results are doubtful; see the notes after them.", "structure": {"cell": {"a": 6.341, "b": 6.371, "c": 8.741}, "sites": [["Fr", "4i", 0, 0, 0.2516], ["Ag", "2b", 0, 0.5, 0.5], ["Co", "2d", 0.5, 0, 0.5], ["F", "4j", 0.5, 0, 0.2731], ["F", "8n", 0.2113, 0.2832, 0]], "relaxed_in": "r²SCAN+U (U = 2.3 eV on Co)", "starting_structure": "a guess, made by putting other elements into another crystal's structure, with its cell estimated from like compounds, by learned potentials and a fit to DFT's volumes"}, "values": {"magnetic_order": "antiferromagnetic", "kind_of_order_is_decided_in_this_method": true, "net_moment_μB_per_formula_unit": 0.0, "site_moments_μB": {"Co": [3.12, -3.12], "F2": [0.11, -0.11], "F1": [0.08, -0.08]}, "with_spin_orbit": {"sizes_of_spin_moments_μB": {"Co": 3.12}}, "without_it_on_the_same_k_points": {"sizes_of_spin_moments_μB": {"Co": 3.12}}, "list_of_orders": [{"order": "the ground state's order (spins opposed in all of the Co–Co pairs at 6.27 Å, none at 6.33 Å and none at 6.37 Å)", "energy_meV_per_magnetic_atom": -9.5}, {"order": "spins opposed in half of the Co–Co pairs at 6.27 Å, all at 6.33 Å and all at 6.37 Å", "energy_meV_per_magnetic_atom": -6.9}, {"order": "spins opposed in half of the Co–Co pairs at 6.27 Å, none at 6.33 Å and all at 6.37 Å", "energy_meV_per_magnetic_atom": -6.1}, {"order": "spins opposed in half of the Co–Co pairs at 6.27 Å, all at 6.33 Å and none at 6.37 Å", "energy_meV_per_magnetic_atom": -5.9}, {"order": "parallel spins", "energy_meV_per_magnetic_atom": 0}]}, "ground_state": {"method": "r²SCAN+U", "program": "dft", "energy_above_hull_meV_per_atom": 0}, "notes_on_the_results": {"notes": ["By their coarse meshes of k-points, the list's energies can be several meV off.", "The crystal's structure is within 0.1 Å of space group I4/mmm.", "The crystal's relaxation began in space group Fm-3m with 10 atoms in the primitive cell, and didn't keep that symmetry.", "Spins are opposed in all of the Co–Co pairs at 6.27 Å and in none at 6.34 Å. The spins form alternating (001) layers, 4.4 Å apart. In the usual cubic axes of the undistorted crystal, they are (100) layers. With its spins parallel, the net moment is 4.00 μB per formula unit, which counts the spin outside the spheres too.", "This is the lowest state found from six collinear starts. The list's distances and energies, per Co, are from rougher runs with fewer k-points, on the structure relaxed from parallel spins. With the two compared states relaxed and with the full k-points, this state lies 9.5 meV per Co below parallel spins. The list leaves out the state without moments, which lies at +538.", "The electrons with a U may settle in several states, and this is the lowest that a search found in this cell. The orbitals with a U have less symmetry than the starting structure, and the atoms were free to follow. A run that starts from free atoms' orbitals, with high parallel spins, ends instead in a metal. Before DFT's relaxation, which may have begun from a structure that a learned potential had relaxed, that lies 95 meV per atom above the lowest state that a search of the orbitals finds."]}}